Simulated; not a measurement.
{"formula": "YbAs", "space_group": "Fm-3m", "property": "the elastic constants, and the bulk, shear and Young's moduli, in HSE06", "method": {"name": "small strains in HSE06, starting from the crystal as relaxed in HSE06", "program": "dft", "run_in": "HSE06", "as_run": ["There are no reliable elastic constants in HSE06. The different strains' stresses disagree too much to give reliable elastic constants."], "in_general": "The crystal is relaxed in HSE06, with D3 dispersion if its ground state is in HSE06+D3 or has layers, chains or molecules, and strained slightly along each independent direction, in its magnetic order. Each cell's atoms are relaxed on a coarse k-mesh, and r²SCAN's change of stress on a fine one corrects for that, except in magnetic, correlated or nearly gapless insulators. The moduli are Hill's means at 0 K. The DFT code relaxes the crystal and each strained cell's atoms, and gives the stresses. Our own scripts combine them and fit the constants."}, "caution": "Some of these results are doubtful; see the notes after them.", "values": {"bulk_modulus_in_HSE06_in_GPa": null, "shear_modulus_in_HSE06_in_GPa": null, "Young's_modulus_in_HSE06_in_GPa": null}, "structure": {"cell": {"a": 5.794}, "sites": [["Yb", "4a", 0, 0, 0], ["As", "4b", 0.5, 0.5, 0.5]], "relaxed_in": "HSE06", "starting_structure": "a measured one from the Crystallography Open Database"}, "notes_on_the_results": {"notes": ["There are no reliable elastic constants in HSE06. The different strains' stresses disagree too much to give reliable elastic constants.", "A linear fit to the stresses all the same gives, in GPa, C₁₁ = 113, C₁₂ = −25.3, C₄₄ = 25.0 (atoms relaxed under strains of about 2%, averaged over magnetic domains). By those the crystal would be mechanically unstable. These numbers may be far off, and don't count as results."]}, "run_times": {"this_calculation": ["r²SCAN relaxation in a fixed cell for the elastic constants, 9 runs (4 atoms, 4,212 k-points, spin-polarised, 1 step): 1.9 to 13 min each on 16 vCPUs, summing to 56 min.", "r²SCAN relaxation in a fixed cell for the elastic constants, with its SCF unconverged, 8 runs (4 atoms, 4,212 k-points, spin-polarised): 3.8 to 24 min each on 16 vCPUs, summing to 82 min.", "HSE06 relaxation in a fixed cell for the elastic constants, 7 runs (4 atoms, 216 k-points, spin-polarised, 1 step): 83 s to 15 min each on 16 vCPUs, summing to 40 min.", "r²SCAN single point for the elastic constants, 16 runs (4 atoms): from 6 s (216 k-points) to 7.0 min (432 k-points, spin-polarised) on 4 vCPUs (Intel Xeon), summing to 58 min.", "r²SCAN single point for the elastic constants, 7 runs (4 atoms, 4,212 k-points): from 35 s to 7.7 min (spin-polarised) on 16 vCPUs, summing to 35 min.", "r²SCAN single point for the elastic constants, with its SCF unconverged, 3 runs (4 atoms, 4,212 k-points, spin-polarised): 5.5 to 5.9 min each on 16 vCPUs, summing to 17 min.", "HSE06 single point for the elastic constants, 4 runs (4 atoms, 432 k-points): from 3.5 min to 70 min (spin-polarised) on 16 vCPUs (Intel Xeon), summing to 2.0 h.", "Together these used 97 vCPU-hours."]}}